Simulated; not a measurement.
{"step": "Ti(NH2)Cl3* → Ti(NH)Cl3* + H*", "face": "TiN(100)", "about": "Part of a network of reactions for the thermal atomic layer deposition of TiN on itself. The slab was cut from the crystal at rev-vdW-DF2's lattice (a = 4.230 Å), and is 6.4 Å thick, with its lowest 50% of atoms held and N and Ti outermost. In rev-vdW-DF2 it had the lowest surface energy of 6 endings with the film's own formula, of 6 low-index faces that aren't polar, each in its smallest cell. In rev-vdW-DF2's tests of this slab with Cl, CO and an adatom, a finer k-mesh than the energies' moved an energy of adsorption by up to 0.03 eV (1.4%), a wider cell (where the site was the same) by 0.010 eV (0.5%), and more held layers by 0.12 eV (6.2%), where the percentages are of those energies' mean size. Its low work function can bring the program's warning of density in the vacuum, but 7.5 Å more vacuum moved the energies of NH₃, NH₂ and Br by under 0.001 eV (0.1% of their binding). Vibrations are taken on a rigid slab, so by the reduced mass the stretch of a bond to one of its N, other than H's, can be a quarter or more too low.", "method": "Plane-wave PAW DFT in our DFT code. rev-vdW-DF2 made the structures and vibrations, from starts that learned potentials proposed, and r²SCAN+rVV10, optB88-vdW and RPBE are single points on those structures. optB88-vdW is close kin to rev-vdW-DF2, so their agreement shows little, and RPBE has no dispersion, so it binds large fragments too weakly. A star marks what is adsorbed. Each fragment is alone in its cell on a clean face, where a film that grows is crowded and rough. Energies are electronic, with no zero-point energy unless they say so. The slab is Ti48N48, with its lowest 48 atoms held, in a cell of 1.07 nm² by 25 Å, with a dipole correction. Its k-mesh is 2×2 shifted for structures and 3×3 for energies, which are extrapolated from a Gaussian smearing of 0.2 eV. Each energy had a search for lower electronic states. rev-vdW-DF2's also tested for a magnet, and the other methods have spin only where it found one. Wavenumbers are with the slab held still, so by the reduced mass the stretch of a bond to one of its atoms is too low, by up to about half where that atom is much the lighter. Reactants and products are each at their lowest found, and apart, from runs that aren't among those timed here. Atoms count as bonded within 1.22 times the sum of their covalent radii plus 0.1 Å, and hollows of different stacking aren't told apart.", "search": "The learned potential PET-MAD began 18 scans and 40 guesses with the bonds half made, and refined the lowest, which it also tried at 24 other places. Another learned potential climbed from 32 copies of the lowest tops. DFT tried 1 of the lowest paths, and a lower one may exist. Moves between sites and conformers are taken to be faster than the step. One calculator jumped between all these structures, which is the likely cause of any warning on its trajectory's energy.", "known_errors": ["Against 15 barriers of small molecules on Ru, Rh, Ir and NiAl, derived from measurements (three are those of functionals that match molecular beams, one of them RPBE), the mean absolute error was 0.41 eV (46% of the mean size) in rev-vdW-DF2, 0.50 (55%) in r²SCAN+rVV10, 0.35 (39%) in optB88-vdW and 0.16 (18%) in RPBE. On average rev-vdW-DF2 put the 7 from the gas 0.56 eV (77%) too low, the 5 splittings on the surface 0.29 eV (31%) too low and the 3 recombinations 0.28 eV (22%) too high. In rev-vdW-DF2, 29 differences between them of over 0.2 eV (0.87 on average) were 58% off, and 86% had the right sign. So rev-vdW-DF2 missed our pass mark (0.2 eV and 25%, with differences under 50% off and 85% right in sign). RPBE met it. Trends between faces are barely tested. No measured case had a halogen, a precursor or a large ligand, or was on Mo or a silicide.", "In all 26 whole reactions that were checked against tabulated enthalpies (of metal halides, carbonyls and RuO₄), all four methods put the way from the gaseous precursor to the film too far uphill, by a mean 1.6 to 1.9 eV a molecule (47% to 57% of the mean size). Their spread doesn't show this error, and how it's shared among the steps is unknown.", "A random 162 steps were searched again on PET-MAD alone, about three times as hard and from another seed. In rev-vdW-DF2 its top was over 0.1 eV lower (about 14% of a typical barrier) in 24, and that much higher in 11. Only 10 of the lower ones were converged saddles that lead to the products, and those were at most 0.5 eV lower.", "As a test of the program alone, VASP made r²SCAN+rVV10 single points on the same structures for 1099 steps of smaller fragments without spin. Its barriers differed from our DFT code's by a mean 0.004 eV (0.6% of their mean size), and by at most 0.03."], "outcome": "The top is a saddle that was converged on DFT's forces, with a negative curvature along its mode. DFT relaxations from its two sides gave the structures before and after it. Those could stop at 0.05 eV/Å, so either may be a shelf and no true minimum.", "top_above_the_reactants_eV": {"rev-vdW-DF2": 1.38, "r²SCAN+rVV10": 1.43, "optB88-vdW": 1.44, "RPBE": 1.47, "range": "0.09 eV, 6% of their mean size (0.06 eV without RPBE)"}, "reaction_energy_eV": {"rev-vdW-DF2": 0.87, "r²SCAN+rVV10": 0.72, "optB88-vdW": 0.77, "RPBE": 0.81, "range": "0.15 eV, 19% of their mean size (0.15 eV without RPBE)", "signs": "agree"}, "rates": {"about": "By transition-state theory, at kT/h over the highest in free energy of the top and the two sides, with no tunnelling, diffusion or count of equivalent paths. Where two fragments meet, a constant is per site, and is to be multiplied by both coverages. The adsorbate's atoms vibrate harmonically on a rigid slab, with imaginary modes and those under 50 cm⁻¹ raised to that, which understates the entropy of what is loosely bound.", "°C": [200, 300, 400], "forward": {"rev-vdW-DF2_zero_point_change_to_the_top_eV": -0.17, "rev-vdW-DF2_prefactor_over_the_top_at_300_°C_per_s": "4.6e+12", "log10_rate_constant_per_s": {"rev-vdW-DF2": [-0.3, 2.0, 3.6], "r²SCAN+rVV10": [-0.8, 1.6, 3.3], "optB88-vdW": [-1.0, 1.4, 3.1], "RPBE": [-1.3, 1.2, 2.9], "range": [1.0, 0.8, 0.7], "range_without_RPBE": [0.7, 0.6, 0.5]}}, "backward": {"rev-vdW-DF2_zero_point_change_to_the_top_eV": 0.03, "rev-vdW-DF2_prefactor_over_the_top_at_300_°C_per_s": "3.5e+12", "log10_rate_constant_per_s": {"rev-vdW-DF2": [6.9, 7.9, 8.6], "r²SCAN+rVV10": [4.8, 6.2, 7.1], "optB88-vdW": [5.1, 6.4, 7.3], "RPBE": [5.3, 6.6, 7.4], "range": [2.1, 1.7, 1.5], "range_without_RPBE": [2.1, 1.7, 1.5]}}}, "in_rev-vdW-DF2": {"apart": {"Ti(NH2)Cl3*": "Ti to 1 N and 4 Ti; Cl to 1 Ti (×3); N to 1 Ti", "Ti(NH)Cl3*": "Ti to 1 N and 4 Ti; Cl to 1 Ti (×3); N to 1 Ti", "H*": "H to 1 Ti"}, "along_the_path": {"before": {"eV_against_the_top_on_the_structures_mesh": -1.38, "parting_N5–H7_Å": 1.02, "bonded": "Ti to 1 N and 4 Ti; Cl to 1 Ti (×3); N to 1 Ti"}, "top": {"eV_against_the_top_on_the_structures_mesh": 0.0, "parting_N5–H7_Å": 1.41, "bonded": "Ti to 1 N and 4 Ti; Cl to 1 Ti (×3); N to 1 Ti; H to 1 N and 1 Ti"}, "after": {"eV_against_the_top_on_the_structures_mesh": -0.32, "parting_N5–H7_Å": 2.16, "bonded": "Ti to 1 N and 4 Ti; Cl to 1 Ti (×3); N to 1 Ti; H to 1 N"}}, "at_the_top": {"bonds_to_the_slab_Å": {"Ti1–N(s)": [1.94], "Ti1–Ti(s)": [2.93, 2.98, 3.07, 3.08], "Cl2–Ti(s)": [2.53], "Cl3–Ti(s)": [2.51], "Cl4–Ti(s)": [2.54], "N5–Ti(s)": [2.08], "H7–N(s)": [1.28], "H7–Ti(s)": [2.06]}, "own_bonds_Å": {"Ti1–Cl2": 2.41, "Ti1–Cl3": 2.48, "Ti1–Cl4": 2.39, "Ti1–N5": 1.92, "N5–H6": 1.02}, "bader_charge_e": -0.75, "bader_charges_e": {"Ti1": 1.79, "Cl2": -0.66, "Cl3": -0.68, "Cl4": -0.66, "N5": -1.31, "H6": 0.36, "H7": 0.42}, "work_function_eV": {"clean": 3.17, "with_it": 4.17}, "d_band_centre_of_the_bonded_atoms_when_clean_eV": 0.79, "largest_move_of_a_slab_atom_Å": 0.22, "wavenumbers_cm-1": "1456i 85 100 116 158 163 174 179 191 241 260 325 331 356 461 516 635 670 1134 1418 3405", "structure_Å": "Ti1 0.00 0.00 2.01; Cl2 -0.19 2.36 2.48; Cl3 2.40 0.36 2.49; Cl4 0.41 -2.30 2.51; N5 -1.91 -0.08 1.98; H6 -2.62 -0.25 2.71; H7 -2.25 1.02 1.17; Ti(s) -0.23 2.14 -0.04; Ti(s) -2.01 -0.64 -0.02; Ti(s) 0.57 -2.22 -0.03; Ti(s) 2.29 0.36 -0.02; N(s) 0.12 -0.05 0.08; N(s) -2.39 1.64 0.06"}}, "run_times": ["a search for a fragment's poses with the learned potential PET-MAD (103 atoms): 411 s on 16 vCPUs (AMD EPYC).", "a search for a step's saddles with the learned potential PET-MAD (103 atoms): 599 s on 16 vCPUs (AMD EPYC).", "rev-vdW-DF2 search for a saddle and its ends in our DFT code, with the learned potential PET-MAD choosing the steps (103 atoms): 1,090 s on 16 vCPUs (Intel Xeon).", "rev-vdW-DF2 relaxation of a slab in our DFT code (96 atoms): 72 s on 16 vCPUs (Intel Xeon).", "rev-vdW-DF2 single point on a slab in our DFT code, with a search for lower electronic states, 3 runs (96 to 103 atoms): 53 to 475 s each on 16 vCPUs (AMD EPYC, Intel Xeon).", "r²SCAN+rVV10 single point on a slab in our DFT code, with a search for lower electronic states, 2 runs (96 to 103 atoms): 141 to 356 s each on 16 vCPUs (AMD EPYC).", "optB88-vdW single point on a slab in our DFT code, with a search for lower electronic states, 2 runs (96 to 103 atoms): 53 to 136 s each on 16 vCPUs (AMD EPYC, Intel Xeon).", "RPBE single point on a slab in our DFT code, with a search for lower electronic states, 2 runs (96 to 103 atoms): 38 to 125 s each on 16 vCPUs (AMD EPYC, Intel Xeon).", "searches for saddles and their ends with a learned potential, and not DFT (103 atoms): 11 s on one shared H100.", "rev-vdW-DF2 force constants of an adsorbate by finite differences in our DFT code, 2 runs (103 atoms): 500 to 524 s each on 16 vCPUs (Intel Xeon)."]}